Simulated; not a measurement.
{"formula": "Ti2TaW2Mo4", "space_group": "C2/m", "property": "electric field gradients and quadrupole couplings", "method": {"name": "r²SCAN", "program": "dft", "known_error": "In our tests on 74 crystals, 83 quadrupole couplings of various elements lay typically 10% from the measured ones, and within 25% four times in five, though small ones can be far off."}, "notes": ["The gradients are for atoms at rest. Vzz is the tensor's principal value of largest size. A coupling is the size of eQVzz/h, for the isotope's tabulated quadrupole moment Q (Stone, IAEA, INDC(NDS)-0833, 2021). A site's number counts its element's sites in the structure's order.", "Spin–orbit coupling is left out, which can move the gradients at and beside Ta and W. In our tests it moved some heavy elements' by next to nothing, and Bi's in Bi₂Se₃ by over half.", "We haven't compared a gradient at W with measurement, so the known error doesn't cover it."], "caution": "Some of these results are doubtful; see the notes after them.", "structure": {"cell": {"a": 13.476, "b": 3.162, "c": 7.105, "beta": 108.34}, "sites": [["Ti", "4i", 0.1082, 0, 0.6633], ["Ta", "2a", 0, 0, 0], ["W", "4i", 0.3277, 0, 0.9949], ["Mo", "4i", 0.2193, 0, 0.3348], ["Mo", "4i", 0.4411, 0, 0.6671]], "relaxed_in": "r²SCAN", "starting_structure": "a calculated one from the Alexandria database"}, "values": {"sites": {"Ti": {"Vzz_1e21_V_per_m2": -0.68, "asymmetry": 0.51, "Vzz_axis": "at 38° to its shortest bond (to Mo)", "isotope": "49Ti", "quadrupole_coupling_size_MHz": 4.06, "highest_NQR_line_MHz": 0.847}, "Ta": {"Vzz_1e21_V_per_m2": 2.99, "asymmetry": 0.53, "isotope": "181Ta", "quadrupole_coupling_size_MHz": 229, "highest_NQR_line_MHz": 47.6}, "W": {"Vzz_1e21_V_per_m2": 6.66, "asymmetry": 0.33}, "Mo1": {"Vzz_1e21_V_per_m2": -3.04, "asymmetry": 0.31, "isotope": "95Mo", "quadrupole_coupling_size_MHz": 1.62, "highest_NQR_line_MHz": 0.477}, "Mo2": {"Vzz_1e21_V_per_m2": -1.77, "asymmetry": 0.87, "isotope": "95Mo", "quadrupole_coupling_size_MHz": 0.944, "highest_NQR_line_MHz": 0.255}}}, "ground_state": {"method": "r²SCAN", "program": "dft", "energy_above_hull_meV_per_atom": 32, "magnetic_order": "none"}, "notes_on_the_results": {"notes": ["At Ta, W, Mo1 and Mo2, a coarser mesh of k-points may change the gradient by up to a quarter, or by 0.04 × 10²¹ V/m² where it is small.", "Where the asymmetry is near 1, Vzz's sign and axis say little."]}, "run_times": {"this_property": ["r²SCAN single point with electric field gradients, 2 runs (9 atoms): 20 s (1,323 k-points) and 37 s (2,916 k-points) on 16 vCPUs (AMD EPYC)."]}}